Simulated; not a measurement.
{"formula": "Rb3Ce3GeS8", "space_group": "R-3m", "property": "magnetic ground state among collinear orders", "method": {"name": "r²SCAN+rVV10", "program": "dft", "known_error": "On compounds of Ce, Yb and the actinides in our tests, it told rightly whether a magnet has a net moment or is an antiferromagnet in 29 of 41, and gave moments to 30 of 43 that have no magnetic order. Its competing phases and elements may have used any of our builds. Put on one zero, their energies agreed within 0.13 meV per atom in nine of ten, but about one magnetic run in fifty ended in another state."}, "notes": ["The moments are spins alone, and a site's is that within a sphere whose radius is about 0.4 of its atom's shortest bond.", "The polarisation is averaged over about 0.1 eV.", "r²SCAN leaves the 4f electron of trivalent Ce at the Fermi level, which can make an insulator a metal. A partly filled 4f shell has several states in r²SCAN, and a calculation can end in one that is up to 0.1 eV per atom above the lowest.", "r²SCAN+rVV10 can give a metal moments that are too large, or that the real one lacks, and can choose the wrong order.", "The moment on Ce is the spin alone, without the orbital moment, which opposes the spin and is usually larger."], "caution": "Some of these results are doubtful; see the notes after them.", "values": {"magnetic_order": "ferromagnetic", "kind_of_order_is_decided_in_this_method": false, "net_moment_μB_per_formula_unit": 1.0, "magnetisation_T": 0.026, "site_moments_μB": {"Ce": 0.4}, "spin_polarisation_at_fermi_level_percent": 100, "whole_band_gap_of_the_insulating_spin_eV": 1.0, "list_of_orders": [{"order": "spins opposed in none of the Ce–Ce pairs at 4.09 Å and all at 7.97 Å", "energy_meV_per_magnetic_atom": 0.0}, {"order": "parallel spins", "energy_meV_per_magnetic_atom": 0}, {"order": "spins opposed in 2/3 of the Ce–Ce pairs at 4.09 Å and 2/3 at 7.97 Å", "energy_meV_per_magnetic_atom": 3.9}, {"order": "spins opposed in 2/3 of the Ce–Ce pairs at 4.09 Å and 1/3 at 7.97 Å", "energy_meV_per_magnetic_atom": 3.9}]}, "structure": {"cell": {"a": 8.185, "c": 22.836}, "sites": [["Rb", "9d", 0.5, 0, 0.5], ["Ce", "9e", 0.5, 0, 0], ["Ge", "3a", 0, 0, 0], ["S", "6c", 0, 0, 0.2673], ["S", "18h", 0.1659, 0.8341, 0.0615]], "relaxed_in": "r²SCAN+rVV10", "starting_structure": "a calculated one from the Alexandria database"}, "ground_state": {"method": "r²SCAN+rVV10", "program": "dft", "energy_above_hull_meV_per_atom": 114}, "notes_on_the_results": {"notes": ["By their coarse meshes of k-points, the list's energies can be several meV off.", "The magnetic order is undecided, since the lowest states are too close to rank with confidence. One of them has opposed spins and no net moment, and the values are for another.", "This is the lowest state found from five collinear starts. The list's distances and energies, per Ce, are from rougher runs with fewer k-points, on the structure relaxed from parallel spins. With the full k-points, and relaxed only where that promised a gain, the best other state lies within 0.1 meV per Ce of it. The list leaves out the state without moments, which lies at +88.", "The ground state's Fermi level lies less than 0.1 eV below a gap of about 0.4 eV, with 2 holes between them for every 15 atoms. It is a half-metal, with its gap in the minority spin."]}}